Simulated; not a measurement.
{"formula": "KCdAu3(CN)6", "space_group": "P312", "property": "band gap under pressure", "method": {"name": "r²SCAN, from cells of slightly less and more volume with the shape and atoms relaxed, at 0 K", "program": "dft", "known_error": "In our tests of r²SCAN on nine mostly stiff crystals without moments, the gap's dE/d ln V was on average 1.0 eV from the measured one and its dE/dP 7 meV per GPa, though a soft crystal's error per GPa can be many times that."}, "notes": ["The slopes leave out spin–orbit coupling, which can change them.", "The remaining notes are on the crystal's structure and ground state.", "The gap in r²SCAN is typically 20 to 30% too narrow, by our tests.", "With spin–orbit coupling a gap in r²SCAN is usually too narrow, so it needn't be nearer the real one than the gap without."], "structure": {"cell": {"a": 6.833, "c": 8.27}, "sites": [["K", "1a", 0, 0, 0], ["Cd", "1c", "1/3", "2/3", 0], ["Au", "3k", 0.8296, 0.1704, 0.5], ["C", "6l", 0.3366, 0.0257, 0.2921], ["N", "6l", 0.0633, 0.392, 0.1707]], "relaxed_in": "r²SCAN", "starting_structure": "a measured one from the Crystallography Open Database"}, "values": {"gap_slope_with_pressure_meV_per_GPa": -424, "gap_slope_with_log_volume_eV": 6.17, "least_direct_gap_slope_with_log_volume_eV": 6.17, "hydrostatic_bulk_modulus_GPa": 14.6}, "ground_state": {"method": "r²SCAN", "program": "dft", "energy_above_hull_meV_per_atom": 248, "band_gap_eV": 2.39, "band_gap_with_spin_orbit_eV": 2.1, "magnetic_order": "none"}, "notes_on_the_results": {"notes": ["With 2% less and more volume (steps of 0.02 in ln V), and the shape and atoms relaxed, the pressure changes by +0.31 and −0.28 GPa, which is a bulk modulus of 14.6 GPa. Each 1% of volume changes a by 0.64% and c by −0.28%.", "The r²SCAN gap changes by −126 meV when squeezed and by +121 meV when stretched, so dE/d ln V is 6.17 eV and dE/dP is −424.1 meV per GPa.", "The gap stays direct, so the least direct gap has nearly the same slope."]}, "run_times": {"this_property": ["r²SCAN relaxation in a fixed cell, 5 runs (17 atoms, 150 k-points): from 15 s (3 steps) to 26 s (6 steps) on 16 vCPUs (AMD EPYC), summing to 97 s.", "r²SCAN single point with band energies, 3 runs (17 atoms, 48 k-points, bands at 32 k-points): 24 to 25 s each on 4 vCPUs (AMD EPYC), summing to 74 s.", "Together these used 31 vCPU-minutes."]}}